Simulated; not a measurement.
{"formula": "Gd8Rh5C12", "space_group": "C2/m", "property": "Bader charges", "method": {"name": "r²SCAN, with Bader's analysis of the density", "program": "our DFT code", "known_error": "In our tests on over 100 crystals, our DFT code's and VASP's mean charges of an element differed by 0.01 e in the median, and by about 0.3 e at most, in perchlorates, where our DFT code's match a calculation with all the electrons."}, "notes": ["Sites are numbered by element in the order of the structure's list, and are given only where an element's atoms differ by 0.05 e or more.", "A Bader charge is not an oxidation state: in a salt it's usually smaller, and in an alloy it also counts how the atoms share the space.", "Our own script averages the atoms' charges, and gives any maximum of the density on a bond between two like atoms of a non-metal or metalloid to those atoms.", "Electrons between the atoms, as in an electride, count as an atom's unless the density has a maximum there.", "The remaining notes are on the crystal's structure and ground state.", "r²SCAN can choose the wrong magnetic order in a metal."], "caution": "The crystal's structure or ground state is in some doubt; see the notes after the results.", "structure": {"cell": {"a": 27.928, "b": 3.622, "c": 7.463, "beta": 93.11}, "sites": [["Gd", "4i", 0.2944, 0, 0.8792], ["Gd", "4i", 0.3012, 0, 0.3893], ["Gd", "4i", 0.4121, 0, 0.1702], ["Gd", "4i", 0.4532, 0, 0.7062], ["Rh", "2a", 0, 0, 0], ["Rh", "4i", 0.1084, 0, 0.4856], ["Rh", "4i", 0.1174, 0, 0.1275], ["C", "4i", 0.023, 0, 0.7568], ["C", "4i", 0.0483, 0, 0.6165], ["C", "4i", 0.1594, 0, 0.8861], ["C", "4i", 0.168, 0, 0.3498], ["C", "4i", 0.207, 0, 0.8716], ["C", "4i", 0.2158, 0, 0.3679]], "relaxed_in": "r²SCAN", "starting_structure": "a calculated one from the Materials Project"}, "values": {"mean_charges_e": {"Gd": 1.72, "Rh": -0.56, "C": -0.91}, "charges_of_unlike_sites_e": {"Gd1": 1.75, "Gd2": 1.75, "Gd3": 1.69, "Gd4": 1.69, "Rh1": -0.51, "Rh2": -0.49, "Rh3": -0.66, "C1": -0.9, "C2": -0.75, "C3": -0.95, "C4": -0.76, "C5": -1.07, "C6": -1.04}, "mean_basin_volumes_Å3": {"Gd": 16.1, "Rh": 20.5, "C": 12.1}}, "ground_state": {"method": "r²SCAN", "program": "our DFT code", "energy_above_hull_meV_per_atom": 0, "magnetic_order": "antiferromagnetic", "kind_of_order_is_decided_in_this_method": false}, "notes_on_the_results": {"notes": ["The remaining notes are on the crystal's structure and ground state.", "The magnetic order is undecided, since the lowest states are too close to rank with confidence."]}, "run_times": {"this_property": ["Our DFT code, r²SCAN single point with Bader charges (50 atoms, 147 k-points, spin-polarised): 8.3 min on 16 vCPUs (AMD EPYC)."]}}